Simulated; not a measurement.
{"formula": "La3Pt4Al2", "space_group": "C2/m", "property": "relaxed structure and formation energy", "method": {"name": "r²SCAN", "program": "our DFT code", "known_error": "On alloys and other crystals with few anions or none in our tests, it missed measured formation enthalpies by 0.05 eV per atom and volumes by 1.5% on average. Its competing phases and elements may have used any of our builds. Put on one zero, their energies agreed within 0.13 meV per atom in nine of ten, but about one magnetic run in fifty ended in another state."}, "notes": ["A learned potential took the relaxation's first steps, and DFT finished it. No distortion of lower symmetry was looked for, except any that an order of spins or orbitals brings, so the crystal may be unstable against one.", "The values with spin–orbit coupling rest on a further run, with no atom moved. All the others leave it out. In our tests on six compounds, our DFT code and VASP differed by 0.01 eV per atom on average in the coupling's effect on the formation energy.", "The hull is built from a list of measured and predicted phases of these elements, in the same method. Most of those were relaxed by a learned potential and then loosely by DFT, which in a few left the potential's cell as it was.", "In our tests the cohesive energies of 22 transition metals missed by 0.4 eV per atom on average, and a compound carries its elements' errors in proportion.", "The states at the Fermi level are averaged over about 0.1 eV.", "A label such as La1 counts that element's sites, in the structure's order.", "The formation energy is relative to double hcp La, fcc Pt and fcc Al."], "values": {"formation_energy_eV_per_atom": -1.166, "energy_above_hull_meV_per_atom": 70, "cohesive_energy_eV_per_atom": 5.8, "band_gap_eV": 0.0, "states_at_fermi_level_per_eV_per_atom": 0.61, "unenhanced_sommerfeld_coefficient_mJ_per_K2_per_mol_of_atoms": 1.43, "density_g_per_cm3": 10.29, "volume_Å3_per_atom": 22.42, "magnetic_order": "none", "formation_energy_with_spin_orbit_eV_per_atom": -1.149, "band_gap_with_spin_orbit_eV": 0.0, "states_at_fermi_level_with_spin_orbit_per_eV_per_atom": 0.59, "dimensions_of_bonding": 3, "is_polar": false, "nearest_neighbours_Å": {"Pt–Al": 2.54, "La–Pt": 2.97}, "neighbours": {"La1": "8 Pt (4 at 3.16, 2 at 3.29 and 2 at 3.49 Å), 6 Al (2 at 3.59 and 4 at 3.62 Å) and 4 La at 4.03 Å", "La2": "6 Pt (1 at 2.97, 2 at 3.09 and 3 at 3.18 Å), 4 Al (1 at 3.35, 2 at 3.57 and 1 at 3.59 Å) and 5 La (1 at 3.54, 2 at 3.89 and 2 at 4.03 Å)", "Pt1": "2 Al at 2.64 Å, 2 Pt at 2.89 and 2.90 Å and 6 La (2 at 3.09, 3 at 3.18 and 1 at 3.49 Å)", "Pt2": "3 Al (2 at 2.54 and 1 at 2.59 Å), 3 Pt (2 at 2.84 and 1 at 2.89 Å) and 4 La (1 at 2.97, 2 at 3.16 and 1 at 3.29 Å)", "Al": "5 Pt (2 at 2.54, 1 at 2.59 and 2 at 2.64 Å) and 7 La at 3.35 to 3.62 Å [icosahedron]"}, "lowest_mixture_of_other_formulas": [{"formula": "LaPt2Al2", "space_group": "I4/mmm", "share_of_atoms": 0.556, "formation_energy_eV_per_atom": -1.206, "structure_is_from": "Alexandria"}, {"formula": "LaPt", "space_group": "Cmcm", "share_of_atoms": 0.444, "formation_energy_eV_per_atom": -1.273, "structure_is_from": "the Materials Project"}], "energy_above_that_mixture_meV_per_atom": 70}, "structure": {"cell": {"a": 10.785, "b": 4.285, "c": 8.863, "beta": 99.79}, "sites": [["La", "2a", 0, 0, 0], ["La", "4i", 0.383, 0, 0.6176], ["Pt", "4i", 0.0914, 0, 0.6402], ["Pt", "4i", 0.2842, 0, 0.9106], ["Al", "4i", 0.3164, 0, 0.2068]], "relaxed_in": "r²SCAN", "before_relaxation": {"source": "a calculated one from the Alexandria database", "space_group": "C2/m", "cell": {"a": 10.705, "b": 4.328, "c": 8.882, "beta": 99.26}, "sites": [["La", "2a", 0, 0, 0], ["La", "4i", 0.3811, 0, 0.6174], ["Pt", "4i", 0.0901, 0, 0.6403], ["Pt", "4i", 0.2839, 0, 0.9111], ["Al", "4i", 0.3164, 0, 0.2088]]}}, "notes_on_the_results": {"notes": ["Another structure of this formula, one from Alexandria in space group C2/m too but with its atoms arranged differently, lies 20 meV per atom below the crystal. That structure has a formation energy of −1.186 eV per atom and 22.3 Å³ per atom, and is listed with 9 atoms in its primitive cell. On its own mesh of k-points, that structure's gap is zero in r²SCAN.", "No lower state came from starting with parallel or opposed spins."]}, "run_times": {"relaxation_and_ground_state": ["The learned potential PET-MAD, first guess at the structure, which DFT may not use (9 atoms): 19 s on 4 vCPUs (Intel Xeon).", "Our DFT code, r²SCAN single point, 3 runs (9 atoms): from 16 s (180 k-points, light settings) to 36 s (60 k-points, spin-polarised) on 4 vCPUs (Intel Xeon), summing to 70 s.", "Our DFT code, r²SCAN single point, 9 runs: from 6 s (9 atoms, 180 k-points, spin-polarised, light settings) to 30 s (18 atoms, 96 k-points, spin-polarised, light settings) on 16 vCPUs, summing to 2.5 min.", "Our DFT code, r²SCAN relaxation (9 atoms, 200 k-points, 6 steps): 25 s on 16 vCPUs (Intel Xeon).", "Our DFT code, r²SCAN single point with band energies (9 atoms, 243 k-points, bands at 347 k-points): 24 s on 16 vCPUs (Intel Xeon).", "Our DFT code, r²SCAN single point with density of states (9 atoms, 98 k-points, 784-point k-mesh for the density of states): 21 s on 16 vCPUs (Intel Xeon).", "Our DFT code, r²SCAN+SOC single point with density of states (9 atoms, 98 k-points, 784-point k-mesh for the density of states): 90 s on 16 vCPUs (Intel Xeon).", "Together these used 89 vCPU-minutes."]}}